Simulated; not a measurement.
{"formula": "K4Fe2O5", "space_group": "P2_1/c", "property": "phonon spectrum", "method": {"name": "harmonic phonons by finite displacements in r²SCAN+U", "program": "The DFT code for the forces and phonopy 4.13 for the interpolation, with our own scripts for the force constants and sums", "known_error": "In our tests of r²SCAN on magnetic insulators, mostly with a U, the highest optical frequency at Γ, without any longitudinal shift, was typically 1% from the measured one and at worst 35% (17 crystals), and the entropy, which lacks the spins' part, up to 22% too low (4)."}, "notes": ["The force constants are from frozen waves at 8 distinct wavevectors, on a superlattice that is at least 11 Å across.", "The LO–TO splitting is from Born charges and ε∞ found by perturbation theory with PBEsol+U, on the crystal as relaxed in PBEsol+U, with a U of 3.5 eV on Fe, so the longitudinal modes and the highest frequency are less sure than the rest.", "The optical frequencies at Γ are without the shift of the longitudinal modes.", "The sums over the modes are given whether or not the crystal survives to each temperature, and leave out anharmonicity, thermal expansion and the spins' part.", "An instability between the calculated wavevectors could be missed, as could a weak one to a uniform strain.", "The Debye temperature is that of a Debye spectrum with the same mean frequency, and can lie far from the usual one, which rests on the sound waves.", "The dispersion's lines are in the reciprocal axes of the conventional cell, and run from Γ up to the wave that doubles the primitive cell. A point with * is interpolated, which is least sure for the lowest branches, and can make a real mode imaginary. At ζ = 0 the longitudinal modes have their shift for that direction.", "Wavevectors q are in the reciprocal axes of the conventional cell.", "The remaining notes are on the crystal's structure and ground state.", "In our tests on oxides, the gap in r²SCAN with a U missed measured ones by 0.5 eV on average, and was about as often too wide as too narrow.", "r²SCAN+U can choose the wrong magnetic order, or give one to a crystal that really has none."], "caution": "The crystal's structure or ground state is in some doubt; see the notes after the results.", "structure": {"cell": {"a": 6.401, "b": 5.923, "c": 9.972, "beta": 103.51}, "sites": [["K", "4e", 0.2332, 0.1213, 0.4836], ["K", "4e", 0.4043, 0.5913, 0.6629], ["Fe", "4e", 0.0932, 0.6135, 0.3449], ["O", "2a", 0, 0, 0], ["O", "4e", 0.0996, 0.1455, 0.7301], ["O", "4e", 0.3633, 0.7341, 0.403]], "relaxed_in": "r²SCAN+U (U = 2.5 eV on Fe)", "starting_structure": "a calculated one from the Materials Project"}, "values": {"has_imaginary_modes": false, "highest_frequency_cm-1": 711, "optical_frequencies_at_gamma_cm-1": [59, 79, 81, 83, 88, 90, 104, 109, 112, 120, 125, 132, 135, 136, 142, 144, 147, 147, 152, 154, 158, 159, 161, 171, 176, 177, 182, 190, 204, 208, 214, 214, 228, 249, 252, 252, 261, 266, 267, 268, 284, 297, 305, 310, 319, 322, 329, 330, 345, 357, 379, 412, 413, 561, 562, 568, 597, 599, 617, 647, 672, 705, 708], "highest_longitudinal_frequency_at_gamma_cm-1": 711, "frequencies_at_zone_boundary_cm-1": {"q = (1/2, 0, 0)": [40, 57, 65, 68, 74, 81, 94, 98, 99, 109, 113, 114, 114, 119, 132, 132, 132, 140, 140, 140, 142, 143, 154, 159, 164, 169, 171, 171, 175, 184, 199, 205, 210, 211, 218, 229, 247, 250, 250, 252, 270, 274, 282, 298, 298, 309, 311, 315, 316, 317, 336, 338, 358, 361, 422, 426, 561, 562, 570, 590, 620, 653, 672, 676, 706, 706], "q = (0, 0, 1/2)": [43, 43, 55, 55, 79, 79, 92, 92, 96, 96, 108, 108, 115, 115, 129, 129, 132, 132, 138, 138, 149, 149, 163, 163, 169, 169, 176, 176, 183, 183, 186, 186, 216, 216, 223, 223, 257, 257, 260, 260, 268, 268, 270, 270, 302, 302, 320, 320, 330, 330, 342, 342, 371, 371, 413, 413, 562, 562, 598, 598, 628, 628, 666, 666, 710, 710], "q = (0, 1/2, 0)": [53, 53, 65, 65, 76, 76, 95, 95, 100, 100, 106, 106, 123, 123, 134, 134, 137, 137, 147, 147, 148, 148, 158, 158, 162, 162, 174, 174, 183, 183, 191, 191, 203, 203, 220, 220, 239, 239, 261, 261, 263, 263, 278, 278, 293, 293, 311, 311, 334, 334, 357, 357, 381, 381, 404, 404, 568, 568, 595, 595, 620, 620, 674, 674, 709, 709], "q = (0, 1/2, 1/2)": [54, 54, 73, 73, 74, 74, 95, 95, 104, 104, 106, 106, 120, 120, 131, 131, 137, 137, 143, 143, 144, 144, 161, 161, 170, 170, 178, 178, 182, 182, 193, 193, 200, 200, 214, 214, 239, 239, 256, 256, 268, 268, 277, 277, 292, 292, 311, 311, 342, 342, 351, 351, 384, 384, 401, 401, 568, 568, 597, 597, 619, 619, 671, 671, 710, 710], "q = (1/2, 0, 1/2)": [59, 59, 63, 63, 80, 80, 90, 90, 103, 103, 112, 112, 117, 117, 131, 131, 138, 138, 142, 142, 150, 150, 155, 155, 165, 165, 169, 169, 181, 181, 188, 188, 213, 213, 226, 226, 251, 251, 264, 264, 267, 267, 279, 279, 302, 302, 312, 312, 327, 327, 336, 336, 356, 356, 425, 425, 562, 562, 582, 582, 637, 637, 673, 673, 707, 707], "q = (1/2, 1/2, 0)": [69, 69, 82, 82, 91, 91, 98, 98, 109, 109, 115, 115, 118, 118, 130, 130, 135, 135, 143, 143, 146, 146, 152, 152, 168, 168, 174, 174, 179, 179, 186, 186, 206, 206, 213, 213, 241, 241, 247, 247, 268, 268, 282, 282, 295, 295, 308, 308, 339, 339, 347, 347, 383, 383, 405, 405, 567, 567, 594, 594, 612, 612, 678, 678, 709, 709], "q = (1/2, 1/2, 1/2)": [72, 72, 80, 80, 94, 94, 98, 98, 108, 108, 110, 110, 116, 116, 127, 127, 134, 134, 146, 146, 146, 146, 160, 160, 167, 167, 169, 169, 178, 178, 200, 200, 202, 202, 211, 211, 236, 236, 256, 256, 257, 257, 281, 281, 300, 300, 319, 319, 332, 332, 340, 340, 391, 391, 400, 400, 567, 567, 596, 596, 610, 610, 678, 678, 710, 710]}, "dispersion_cm-1": {"(ζ, 0, 0)": {"ζ = 0": [0, 0, 0, 59, 81, 83, 88, 89, 90, 105, 109, 112, 120, 125, 132, 135, 136, 143, 145, 147, 147, 154, 158, 159, 161, 171, 176, 177, 182, 184, 190, 206, 208, 214, 214, 228, 250, 251, 252, 261, 267, 268, 269, 289, 297, 307, 310, 319, 322, 329, 330, 345, 357, 379, 413, 423, 561, 562, 570, 599, 617, 647, 671, 672, 705, 708], "ζ = 1/4*": [34, 35, 60, 69, 70, 74, 82, 92, 103, 104, 108, 115, 121, 124, 130, 131, 133, 138, 140, 144, 149, 150, 159, 160, 161, 171, 172, 173, 182, 189, 190, 197, 209, 215, 219, 228, 249, 249, 253, 256, 269, 270, 277, 291, 299, 308, 311, 318, 321, 322, 331, 342, 359, 366, 422, 422, 561, 562, 570, 593, 620, 650, 672, 674, 705, 707], "ζ = 1/2": [40, 57, 65, 68, 74, 81, 94, 98, 99, 109, 113, 114, 114, 119, 132, 132, 132, 140, 140, 140, 142, 143, 154, 159, 164, 169, 171, 171, 175, 184, 199, 205, 210, 211, 218, 229, 247, 250, 250, 252, 270, 274, 282, 298, 298, 309, 311, 315, 316, 317, 336, 338, 358, 361, 422, 426, 561, 562, 570, 590, 620, 653, 672, 676, 706, 706]}, "(0, ζ, 0)": {"ζ = 0": [0, 0, 0, 62, 79, 81, 83, 88, 96, 104, 109, 112, 120, 125, 132, 135, 137, 143, 144, 147, 147, 152, 157, 158, 159, 161, 171, 176, 179, 182, 191, 204, 208, 214, 216, 228, 249, 252, 252, 261, 266, 268, 269, 284, 297, 305, 319, 322, 323, 329, 345, 353, 357, 381, 412, 413, 561, 568, 589, 597, 617, 647, 660, 672, 705, 709], "ζ = 1/4*": [37, 46, 56, 70, 76, 81, 81, 98, 100, 102, 106, 112, 116, 121, 129, 131, 137, 141, 142, 147, 150, 150, 154, 156, 161, 162, 169, 181, 182, 189, 192, 193, 202, 207, 210, 236, 249, 250, 252, 258, 262, 267, 275, 280, 296, 298, 305, 316, 332, 338, 344, 359, 375, 380, 397, 417, 564, 568, 591, 598, 615, 635, 668, 673, 706, 710], "ζ = 1/2": [53, 53, 65, 65, 76, 76, 95, 95, 100, 100, 106, 106, 123, 123, 134, 134, 137, 137, 147, 147, 148, 148, 158, 158, 162, 162, 174, 174, 183, 183, 191, 191, 203, 203, 220, 220, 239, 239, 261, 261, 263, 263, 278, 278, 293, 293, 311, 311, 334, 334, 357, 357, 381, 381, 404, 404, 568, 568, 595, 595, 620, 620, 674, 674, 709, 709]}, "(0, 0, ζ)": {"ζ = 0": [0, 0, 0, 59, 79, 81, 83, 88, 90, 104, 109, 112, 120, 125, 132, 135, 136, 143, 145, 147, 147, 152, 154, 159, 161, 171, 173, 176, 177, 182, 190, 206, 208, 214, 214, 228, 251, 251, 252, 261, 267, 268, 272, 287, 297, 310, 317, 319, 322, 330, 345, 347, 357, 379, 413, 414, 561, 562, 597, 599, 617, 641, 647, 672, 708, 710], "ζ = 1/4*": [23, 29, 47, 56, 74, 80, 84, 88, 93, 103, 107, 116, 118, 125, 130, 132, 135, 138, 140, 140, 148, 148, 160, 161, 166, 168, 171, 172, 180, 187, 190, 194, 212, 216, 219, 227, 253, 253, 256, 261, 267, 267, 272, 278, 301, 306, 314, 324, 327, 328, 343, 344, 363, 377, 413, 413, 561, 562, 597, 599, 621, 636, 655, 671, 709, 710], "ζ = 1/2": [43, 43, 55, 55, 79, 79, 92, 92, 96, 96, 108, 108, 115, 115, 129, 129, 132, 132, 138, 138, 149, 149, 163, 163, 169, 169, 176, 176, 183, 183, 186, 186, 216, 216, 223, 223, 257, 257, 260, 260, 268, 268, 270, 270, 302, 302, 320, 320, 330, 330, 342, 342, 371, 371, 413, 413, 562, 562, 598, 598, 628, 628, 666, 666, 710, 710]}}, "density_of_states": {"bin_width_cm-1": 40, "percent_of_modes": [0, 7, 12, 16, 13, 6, 10, 7, 7, 3, 3, 0, 0, 0, 6, 3, 3, 3]}, "mean_frequency_cm-1": 266, "mean_frequency_by_element_cm-1": {"K": 140, "Fe": 272, "O": 364}, "debye_temperature_of_the_mean_frequency_K": 509, "widest_gap_cm-1": 133, "branch_groups": [{"branches": 56, "range_cm-1": [0, 428], "kinetic_energy_percent": {"K": 43, "O": 38, "Fe": 19}}, {"branches": 8, "range_cm-1": [561, 679], "kinetic_energy_percent": {"O": 83, "Fe": 17}}, {"branches": 2, "range_cm-1": [705, 711], "kinetic_energy_percent": {"O": 95}}], "zero_point_energy_meV_per_atom": 49.4, "vibrational_free_energy_meV_per_atom": {"50 K": 49, "100 K": 46, "200 K": 33, "298 K": 10, "600 K": -100, "1000 K": -303}, "vibrational_entropy_J_per_K_mol_atoms": {"50 K": 2.3, "100 K": 7.9, "200 K": 18.5, "298 K": 26.4, "600 K": 42.2, "1000 K": 54.6}, "isochoric_heat_capacity_J_per_K_mol_atoms": {"50 K": 5.0, "100 K": 11.7, "200 K": 18.4, "298 K": 21.2, "600 K": 23.8, "1000 K": 24.5}, "isochoric_specific_heat_at_298_K_J_per_g_K": 0.669, "mean_on_site_force_constant_N_per_m": {"K": 52, "Fe": 329, "O": 159}, "rms_displacement_along_one_axis_at_298_K_Å": {"K": 0.127, "Fe": 0.084, "O": 0.111}, "rms_displacement_along_one_axis_at_0_K_Å": {"K": 0.06, "Fe": 0.041, "O": 0.064}, "rms_displacement_by_axis_at_298_K_Å": {"K": {"a": 0.134, "b": 0.129, "c": 0.118}, "Fe": {"a": 0.09, "b": 0.081, "c": 0.078}, "O": {"a": 0.115, "b": 0.109, "c": 0.108}}}, "ground_state": {"method": "r²SCAN+U", "program": "dft", "energy_above_hull_meV_per_atom": 0, "magnetic_order": "antiferromagnetic"}, "notes_on_the_results": {"notes": ["The zone's boundary is listed only where a wave doubles the cell. The softest mode there has 56% of its kinetic energy on K, 23% on O and 21% on Fe. O moves furthest.", "The forces are those of its calculated antiferromagnetic order at 0 K.", "The remaining notes are on the crystal's structure and ground state.", "Learned potentials relaxed some other structures of this formula and put them higher, and DFT didn't calculate them, so one may still be lower."]}, "run_times": {"this_property": ["r²SCAN+U single point, 161 runs (spin-polarised): from 25 s (22 atoms, 64 k-points) to 2.3 min (44 atoms, 32 k-points) on 16 vCPUs (AMD EPYC), summing to 2.4 h.", "PBEsol+U single point (22 atoms, 24 k-points, spin-polarised): 28 s on 4 vCPUs (AMD EPYC).", "PBEsol+U single point (22 atoms, 120 k-points, spin-polarised): 29 s on 16 vCPUs (AMD EPYC).", "PBEsol+U relaxation (22 atoms, 24 k-points, spin-polarised, 5 steps): 17 s on 16 vCPUs (AMD EPYC).", "PBEsol+U single point with band energies, 2 runs (22 atoms, 120 k-points, spin-polarised): 43 s (bands at 32 k-points) and 57 s (bands at 77 k-points) on 16 vCPUs (AMD EPYC).", "PBEsol+U DFPT permittivity and Born charges with their ground state (22 atoms, 48 k-points, further k-points of its own for the field's response, spin-polarised): 65 s on 16 vCPUs (AMD EPYC).", "phonopy, phonon spectrum and thermal properties from given force constants (22 atoms): 5 s on 4 vCPUs (AMD EPYC).", "phonopy, phonon density of states from given force constants (22 atoms): 3 s on 4 vCPUs (AMD EPYC).", "phonopy, phonon dispersion from given force constants (22 atoms): 2 s on 4 vCPUs (AMD EPYC).", "Together these used 39 vCPU-hours."]}}